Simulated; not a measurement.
{"film": "amorphous In–Ga–Zn oxide (In:Ga:Zn = 5:1:6)", "defect": "one added F", "series": "Added F atoms in amorphous In–Ga–Zn oxide (In:Ga:Zn = 5:1:6), from site to site", "method": "Plane-wave PAW DFT in our DFT code, at the one k-point (¼, ¼, ¼) and at the film's own fixed lattice. r²SCAN found the structures, with the middle of a smooth cutoff at 330 eV in the searches and then at 540 eV. HSE06, DD-PBE0 and HISS are single points at those structures, at 510 eV. DD-PBE0 has 1/ε∞ = 0.256 of exact exchange, by the film's calculated ε∞, and HISS is a double range-separated hybrid. An even number of electrons was relaxed without spin, and then tested for a lower magnetic state in r²SCAN, but not in the hybrids. \"HSE06, relaxed\" is no single point, but has each structure converged again in HSE06. At each charge DFT relaxed starting structures about the site. Where a first round of those gave a form of the wanted sort, with an even number of electrons, a learned potential proposed more. The lowest form of that sort was taken, which needn't be the lowest in the cell. Where hops were searched, it then settled, step by step, into any lower minimum that it reaches with its charge kept, either over less than 0.2 eV or, if that minimum is no hop away, by a way no higher than its lowest hop. The film wasn't annealed about it. Only the ion F⁻ was searched, between the film's atoms or in the place of an O that it pushes out. The first starts lay within about 3.5 Å of the chosen O, and were followed wherever they relaxed to. A formation energy has the Fermi level at the same method's conduction edge, counts F from ½F₂ at rest, and has Kumagai and Oba's correction for a charge's images. The edges are from a 2×2×2 mesh through Γ. Electrons that spread over more than a quarter of the atoms are the band's, and give no value. Atoms' charges and spins, lengths and harmonic wavenumbers are r²SCAN's, the last with all but the defect's own atoms held. A free energy adds the ideal gases, those atoms' modes and an O₂'s spin states, less the chosen O's three modes for each O of the film that those atoms include or replace, and no other change in the film's vibrations or edges. To see whether the glass itself had relaxed, each of r²SCAN's forms was undone and relaxed, which can miss a gain. A form one hop away wasn't, and may include one. It's the end of a hop that was recorded, and others may end lower. In, Ga and Zn count as bonded to O, F or N within 2.65, 2.35 and 2.5 Å, and to Cl within 0.35 more. Two anions are bonded within 2.1 Å, or 2.3 with Cl. A metal's count of O leaves out an added O₂. Its bond to O is broken or made if it passes that length by 0.15 Å on both sides. Coordinates are in Å from the middle of the defect's anions, or from the O that has most of a lone hole, as are a form's distances to the chosen site and to other forms. The film's change leaves out any atom that is added or taken out, with its bonds.", "film's_making": "The film is modelled by 7 cubic, periodic and stoichiometric cells of 162 atoms, with no surface and no hydrogen of their own. A learned potential cooled each from a melt, at 10 K/ps from 1,900 to 700 K, at no pressure. 1 more of this film's cells was dropped for beginning to crystallise. r²SCAN relaxed the cells to zero pressure, though a cube keeps a shear stress of about 1 GPa, and aged them: it put a vacancy (neutral, and +2) or a proton at each O, or a hydride beside each metal atom, relaxed, undid that and relaxed again, and kept any form that was over 0.04 eV lower with no O–O or metal–metal bond. A wider search can still find lower ones. A sputtered or ALD film isn't made so, and its structure may differ.", "known_errors": "At 30 sites of ten such defects in three compositions, r²SCAN's search was repeated with up to twice the starts and other random shakes. Of their 55 forms, 51 kept their energy within 0.05 eV. The other four differed by 0.3 to 0.5 eV (20 to 35% of r²SCAN's mean gap), two each way, so a search can miss a lower form. In cells four times as large, relaxed again in r²SCAN at the lower cutoff and with no new search, 55 formation energies moved by 0.13 eV, and 39 levels by 0.12 (root mean squares; both about 9% of that gap). Those of charged added O, of two holes and of two trapped electrons moved by up to 0.5. At the same structures, 16 r²SCAN levels differed in VASP by 0.04 eV, and 47 formation energies by 0.08 (root mean squares; 3 and 6% of that gap).", "lab_check": "No energy or level of this defect in an amorphous film was compared with a measurement, so those and their trends with composition are unchecked. In crystals, the enthalpies of making ZnF₂ and GaF₃ from their metals' oxides and F₂, with O₂ given off, were compared with measured ones, at 298 K and with r²SCAN's harmonic modes. HSE06's were 2.5% off (0.05 eV for each F; a root mean square), within our bar of 0.2 eV, r²SCAN's and DD-PBE0's 3%, and HISS's 6%. HSE06's gap of amorphous InGaZnO₄ is 21% under measured ones, and DD-PBE0's and HISS's are 8 to 9% over.", "cell": {"atoms": "In30 Ga6 Zn36 O90", "side_Å": 12.73, "film's_density_g/cm³": 6.14}, "site": "cell 7, site 101, an O that was chosen at random, apart from its cell's others", "cell's_gap_eV": {"r²SCAN": 1.12, "HSE06": 2.21, "DD-PBE0": 2.95, "HISS": 3.11, "HSE06, relaxed": 2.25}, "calculated_static_permittivity_in_the_correction": 13.6, "charges": [{"charge": "−1", "starting_structures": "45", "it_is": "a fluoride ion", "its_anions": [{"atom": "F", "its_metals_(and_how_many_O_each_has)": "Ga at 1.98 Å (4 O), Zn at 2.10 Å (4 O), In at 2.60 Å (5 O)", "Bader_charge_e": -0.81}], "from_the_chosen_site_Å": 4.1, "film's_change": {"furthest_move": "O by 0.45 Å", "bonds_broken": "1 In–O", "bonds_made": "1 In–O"}, "atoms_within_3.5_Å_xyz": "F 0.00 0.00 0.00; Ga -0.25 -1.33 -1.45; Zn 1.51 0.93 1.13; O 0.96 -0.64 2.25; Ga -2.46 0.55 -0.41; O -1.71 -0.25 -1.90; In -0.70 -1.84 1.70; O 1.61 -1.48 -1.61; O -0.99 -2.60 -0.24; O -2.52 -0.66 1.00; O -1.85 2.28 -0.12; O 1.72 2.38 -0.23; Zn -0.27 0.44 3.38", "its_own_atoms'_wavenumbers_cm⁻¹": [400, 240, 209], "formation_energy_eV": {"r²SCAN": -2.93, "HSE06": -2.83, "DD-PBE0": -3.18, "HISS": -3.42, "HSE06, relaxed": -2.87}, "of_which_the_images'_correction_in_r²SCAN_eV": 0.08, "to_add_for_a_free_energy_eV": {"against": "1 bar of F₂", "100 °C": 0.32, "250 °C": 0.45}}], "note_on_the_runs": "A run of rough relaxations has up to four, with the time of all and the steps of the longest.", "run_times": ["rough r²SCAN relaxations of a search, in our DFT code, 13 runs (162 to 163 atoms): 173 to 2,223 s each on 4 vCPUs (AMD EPYC, Intel Xeon).", "relaxations with a learned potential, and not DFT (163 atoms): 5 s on one shared H100.", "r²SCAN relaxation and single point, in our DFT code, 2 runs (162 to 163 atoms): 142 to 330 s each on 8 vCPUs (AMD EPYC, Intel Xeon).", "single points in HSE06, DD-PBE0, HISS, with the search for lower states, in our DFT code (163 atoms): 48 s on one H100.", "HSE06 relaxation and single point, in our DFT code (163 atoms): 27 s on one H100.", "r²SCAN force constants by finite differences, in our DFT code, 2 runs (162 to 163 atoms): 148 to 234 s each on 8 vCPUs (AMD EPYC).", "the molecule F₂ in each method, with its modes, in our DFT code (2 atoms): 209 s on 8 vCPUs (AMD EPYC 9755).", "rough r²SCAN relaxations of a search, in our DFT code (162 atoms): 50 s on 8 vCPUs (AMD EPYC).", "r²SCAN relaxation and single point, in our DFT code (162 atoms): 15 s on one H200.", "single points in HSE06, DD-PBE0, HISS, with the search for lower states, in our DFT code (162 atoms): 44 s on one H200.", "HSE06 relaxation and single point, in our DFT code (162 atoms): 24 s on one H200.", "single points in r²SCAN, HSE06, DD-PBE0, HISS, with the search for lower states, in our DFT code (162 atoms): 116 s on one H200.", "single points in HSE06, with the search for lower states, in our DFT code (162 atoms): 35 s on one H200."]}